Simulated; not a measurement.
{"material": "amorphous SiO₂/largely crystalline HfO₂ with an oxide layer of 50% Nb and 50% Tm, at 10.9×10¹⁴ cations/cm²", "family": "thinner and thicker dipole layers between amorphous silica and largely crystalline hafnia", "design": {"dopant": "Nb", "codopant": "Tm", "share": 50, "cations": 12}, "added_cations_1e14_per_cm2": {"Nb": 5.44, "Tm": 5.44}, "method": "Learned potentials made this structure. NEP89 quenched the two films, and PET-MAD relaxed them, and then, with every mass set to 25 u, melted the middle of the stack at 5000 K, held it at 3200 K for 4.5 ps, cooled it to 1400 K in 9 ps and then to 100 K, and relaxed it. r²SCAN in our DFT code at 500 eV (PAW, Γ point, dipole correction) then relaxed it for up to 12 steps, towards 0.12 eV/Å. Atoms tagged 0 stayed where the potentials put them, and those tagged 2 moved as one body. The undoped stacks' and crystalline oxides' values were calculated beforehand in our DFT code, with the same PAW files. A threshold shift is the vacuum step of a blank, which is the same stack with a layer of HfO₂, less this stack's. The learned potential is poor for open 4f shells, so it melted Lu in place of Tm, and only the DFT relaxation tells the two apart. There Tm is trivalent, with its 4f electrons held in the core, so their levels are left out of the gap. The blank's layer has as many cations as this one. What HSE06 adds to the blank is taken from a blank with eight. No cell was tested for whether bonds still join the silica to the hafnia.", "check_against_measurements": "At this dose the method failed its check. With La, Al and Y, mean shifts from the blank were 0.37 V off, where predicting no shift gives 0.29, though the three came out in the measured order. From the stack with no layer, which wasn't the check's zero, they were 0.20 V off. The measured values were interpolated or scaled from other doses, and the other elements and quantities are unchecked at this one. No measured shift was compared for Nb. No measured shift was compared for Tm.", "limits": "There is no silicon channel, gate metal or fixed charge, and the layer was put at the interface by hand. The potentials have no explicit long-range electrostatics. PET-MAD's energies favour large dipoles more than r²SCAN's do, so it probably exaggerates differences between layers. The slab's free faces can set its gap. The melt's height is fixed by an assumed volume for each oxide, which the added thickness mostly repeats.", "note": "This is one small glass. Its step scatters from glass to glass by 0.6 to 1.2 V, depending on the layer, so only the mean of many is a prediction. A state's shares are as our DFT code divides it among the atoms, and another division would give other shares.", "caution": "Some of these results are doubtful; see the notes after them.", "zero_of_the_shifts": "The blank only adds HfO₂ to HfO₂, which should shift nothing, yet its vacuum step lies 0.41 ± 0.05 V from that of the stack with no layer, for an unknown cause. So the zero of these shifts is unsure by about that much, and those from the blank were mostly more negative than the measured ones. This layer's mean shift is negative from the blank and positive from the stack with no layer, so the calculation doesn't show which way it moves a threshold.", "threshold_shift_of_all_cells_V": {"mean": -0.107, "standard_error": 0.078, "cells": 128, "mean_from_the_stack_with_no_layer": 0.303}, "r2SCAN": {"vacuum_step_hafnia_less_silica_eV": -2.205, "slab_gap_eV": 2.97, "highest_filled_state_shares": {"O": 0.95, "Si": 0.03, "Hf": 0.0, "Nb": 0.01, "Tm": 0.01}, "lowest_empty_state_shares": {"O": 0.32, "Si": 0.0, "Hf": 0.08, "Nb": 0.6, "Tm": 0.0}, "threshold_shift_V": 0.549, "largest_force_left_eV_per_angstrom": 0.102, "dopants": {"Nb": {"effective_coordination_number": 4.52, "oxygen_bond_angstrom": 1.915, "share_of_its_oxygens_on_Si": 0.15, "share_of_its_oxygens_on_Hf": 0.37}, "Tm": {"effective_coordination_number": 5.02, "oxygen_bond_angstrom": 2.204, "share_of_its_oxygens_on_Si": 0.52, "share_of_its_oxygens_on_Hf": 0.04}}, "Si_O_Si_bridges": 40, "oxygens_on_one_Si": 16, "O_O_bonds": 0}, "structure_from_the_learned_potentials": {"cell_angstrom": [10.5, 10.5, 31.0], "elements": "O Si O O Si O O O O O O O Si Si O O Si Si O O Si O O O O O O Si Si O Si Si O Si Si Si O Si O O O Si Si O O O O O Si Si O O Si Si O O O O O O Si O O O O Si O O O O Si O O O O Hf O O Hf O O O O O O O Hf O O O O O O Hf O O O O Hf O O O Hf Hf O O Hf Hf O O O O O O O O Hf O Hf O Hf Hf O Hf O Hf O Hf O Hf Hf O Hf O O Hf O Hf Hf O O Hf O Hf Nb Tm O Nb O O Tm O O O Nb Nb O O O O O Tm Nb O Tm O O O O O Tm Nb Tm O O O O O O O", "tags": "111010100010011100000100100111111011000101011111000100100001010010110010122222112211112221212122112212111122211111121222122221212111212122211211111111111111111111111111111111111111", "positions_angstrom": [[9.995, 4.135, 9.93], [8.237, 10.122, 18.541], [8.24, 2.753, 11.598], [10.174, 3.996, 5.277], [4.513, 1.869, 10.987], [6.128, 1.006, 5.755], [5.888, 1.23, 10.436], [4.032, 7.667, 8.378], [0.287, 7.834, 7.593], [8.171, 8.088, 7.942], [5.438, 10.368, 12.781], [9.475, 1.37, 5.668], [5.433, 10.312, 6.649], [2.996, 3.578, 9.326], [9.922, 8.524, 9.904], [0.161, 6.676, 11.645], [9.619, 8.668, 8.342], [2.504, 10.096, 6.911], [2.319, 4.42, 5.655], [2.261, 8.677, 6.108], [0.765, 8.012, 6.048], [6.915, 6.918, 10.021], [1.303, 0.606, 6.538], [10.314, 9.224, 5.437], [7.538, 5.572, 12.233], [5.412, 8.695, 6.331], [7.575, 3.194, 5.579], [6.799, 8.131, 16.901], [4.807, 9.033, 12.134], [3.06, 4.602, 10.576], [6.484, 6.586, 11.548], [8.749, 1.34, 10.989], [10.326, 1.462, 10.573], [4.936, 7.294, 7.074], [3.993, 4.66, 11.885], [0.516, 2.908, 10.526], [6.409, 2.52, 7.881], [6.594, 1.3, 8.942], [6.242, 6.45, 7.521], [1.548, 2.896, 9.282], [8.523, 5.543, 8.501], [0.624, 7.987, 10.891], [10.264, 0.127, 6.322], [8.092, 1.081, 9.509], [5.648, 4.225, 14.723], [3.672, 8.543, 13.182], [5.032, 5.865, 11.637], [6.183, 8.048, 12.252], [9.132, 2.937, 5.985], [0.816, 5.0, 5.909], [6.099, 10.469, 8.132], [2.014, 7.789, 10.077], [6.217, 2.586, 6.256], [9.75, 4.507, 8.374], [0.793, 3.516, 11.956], [9.269, 3.171, 7.589], [0.504, 5.069, 7.507], [4.152, 6.164, 6.197], [0.719, 6.55, 5.345], [4.249, 9.075, 10.595], [3.755, 4.588, 6.428], [7.412, 1.672, 14.124], [2.544, 9.824, 8.503], [3.454, 4.271, 7.992], [8.682, 0.171, 12.16], [7.463, 6.754, 8.514], [4.018, 2.378, 9.533], [4.974, 3.267, 11.852], [3.888, 0.28, 6.508], [4.923, 3.544, 5.929], [3.219, 8.621, 9.413], [9.679, 10.195, 7.785], [1.115, 9.397, 14.691], [2.691, 2.523, 23.703], [10.466, 2.514, 23.898], [4.095, 7.764, 24.193], [2.724, 0.766, 25.654], [7.975, 0.766, 25.655], [8.288, 2.434, 18.075], [1.435, 7.846, 21.336], [10.459, 6.011, 23.902], [7.969, 4.265, 25.669], [3.847, 5.893, 20.146], [6.482, 7.841, 21.166], [3.857, 0.879, 21.963], [0.33, 1.25, 13.72], [9.342, 4.261, 24.194], [2.719, 4.263, 25.664], [0.285, 0.76, 25.713], [6.955, 3.885, 17.65], [2.683, 6.009, 23.706], [6.542, 4.356, 21.87], [7.933, 6.009, 23.708], [7.684, 6.12, 21.592], [7.942, 2.525, 23.708], [10.466, 9.509, 23.894], [8.83, 5.945, 19.956], [4.37, 0.97, 18.049], [1.433, 2.514, 25.286], [7.972, 7.762, 25.659], [3.828, 7.753, 22.023], [5.531, 7.769, 25.723], [5.036, 4.25, 20.498], [10.436, 0.774, 20.416], [1.037, 5.936, 19.771], [9.087, 4.271, 21.964], [4.095, 4.265, 24.193], [6.684, 2.517, 25.29], [5.212, 9.514, 23.902], [3.768, 2.658, 20.09], [9.094, 0.724, 22.024], [6.306, 2.715, 19.996], [8.886, 7.736, 22.131], [3.823, 4.239, 22.112], [9.026, 3.821, 13.925], [0.281, 7.762, 25.718], [5.033, 1.018, 19.936], [5.535, 0.765, 25.716], [9.347, 7.76, 24.19], [5.528, 4.265, 25.722], [7.692, 9.409, 21.692], [4.101, 0.767, 24.19], [2.72, 7.762, 25.661], [6.679, 6.014, 25.294], [5.216, 2.518, 23.901], [7.608, 2.48, 21.603], [5.209, 6.017, 23.907], [2.654, 9.586, 21.563], [2.69, 9.513, 23.705], [2.422, 6.071, 21.6], [10.332, 4.325, 20.313], [0.273, 8.269, 17.718], [1.432, 9.51, 25.286], [1.256, 9.786, 19.846], [7.942, 9.512, 23.706], [2.41, 2.531, 21.611], [0.278, 4.261, 25.72], [9.352, 0.762, 24.188], [6.682, 9.514, 25.288], [1.339, 0.748, 21.883], [9.096, 10.441, 15.038], [1.428, 6.009, 25.29], [7.054, 0.718, 18.559], [4.828, 7.679, 19.845], [3.914, 4.407, 15.155], [0.149, 10.064, 16.527], [6.58, 0.616, 21.404], [1.226, 7.844, 19.222], [1.557, 1.11, 16.987], [4.262, 9.596, 20.206], [6.909, 3.555, 13.073], [8.93, 2.419, 20.065], [9.363, 4.23, 18.325], [3.329, 1.175, 11.771], [10.224, 9.66, 13.388], [7.778, 5.407, 18.319], [3.687, 6.208, 15.635], [3.602, 10.448, 15.489], [3.138, 2.394, 14.743], [1.311, 4.343, 21.772], [8.946, 8.41, 13.499], [9.704, 4.919, 12.076], [9.221, 2.04, 14.507], [0.915, 2.519, 20.083], [2.549, 0.712, 13.627], [9.565, 0.566, 18.278], [6.332, 5.735, 19.602], [3.261, 4.728, 13.293], [3.696, 3.471, 16.855], [0.86, 9.256, 11.915], [7.234, 9.876, 13.752], [3.288, 1.535, 16.608], [3.95, 8.302, 15.198], [9.239, 2.317, 16.346], [2.947, 7.842, 18.722], [8.699, 9.501, 19.957], [8.061, 9.1, 17.319], [7.553, 6.655, 16.941], [6.146, 8.556, 15.486], [5.737, 8.132, 18.119]]}, "structure_after_r2SCAN": {"cell_angstrom": [10.5, 10.5, 31.0], "elements": "O Si O O Si O O O O O O O Si Si O O Si Si O O Si O O O O O O Si Si O Si Si O Si Si Si O Si O O O Si Si O O O O O Si Si O O Si Si O O O O O O Si O O O O Si O O O O Si O O O O Hf O O Hf O O O O O O O Hf O O O O O O Hf O O O O Hf O O O Hf Hf O O Hf Hf O O O O O O O O Hf O Hf O Hf Hf O Hf O Hf O Hf O Hf Hf O Hf O O Hf O Hf Hf O O Hf O Hf Nb Tm O Nb O O Tm O O O Nb Nb O O O O O Tm Nb O Tm O O O O O Tm Nb Tm O O O O O O O", "tags": "111010100010011100000100100111111011000101011111000100100001010010110010122222112211112221212122112212111122211111121222122221212111212122211211111111111111111111111111111111111111", "positions_angstrom": [[10.002, 4.129, 9.929], [8.045, 10.412, 18.457], [8.292, 2.739, 11.661], [10.174, 3.996, 5.277], [4.495, 1.876, 10.954], [6.128, 1.006, 5.755], [5.892, 1.265, 10.436], [4.032, 7.667, 8.378], [0.287, 7.834, 7.593], [8.171, 8.088, 7.942], [5.385, 10.431, 12.727], [9.475, 1.37, 5.668], [5.433, 10.312, 6.649], [2.976, 3.562, 9.299], [9.92, 8.528, 9.91], [0.182, 6.713, 11.669], [9.619, 8.668, 8.342], [2.504, 10.096, 6.911], [2.319, 4.42, 5.655], [2.261, 8.677, 6.108], [0.765, 8.012, 6.048], [6.907, 6.967, 10.016], [1.303, 0.606, 6.538], [10.314, 9.224, 5.437], [7.524, 5.616, 12.202], [5.412, 8.695, 6.331], [7.575, 3.194, 5.579], [6.585, 8.349, 16.84], [4.749, 9.091, 12.106], [3.019, 4.609, 10.532], [6.455, 6.625, 11.526], [8.759, 1.335, 10.984], [10.333, 1.447, 10.58], [4.936, 7.294, 7.074], [3.953, 4.679, 11.83], [0.518, 2.894, 10.522], [6.409, 2.52, 7.881], [6.594, 1.3, 8.942], [6.242, 6.45, 7.521], [1.539, 2.865, 9.271], [8.523, 5.543, 8.501], [0.63, 8.02, 10.893], [10.264, 0.127, 6.322], [8.092, 1.095, 9.514], [5.594, 4.328, 14.664], [3.563, 8.696, 13.145], [5.029, 5.853, 11.588], [6.1, 8.068, 12.26], [9.132, 2.937, 5.985], [0.816, 5.0, 5.909], [6.099, 10.469, 8.132], [2.014, 7.794, 10.084], [6.217, 2.586, 6.256], [9.75, 4.507, 8.374], [0.785, 3.506, 11.955], [9.269, 3.171, 7.589], [0.504, 5.069, 7.507], [4.152, 6.164, 6.197], [0.719, 6.55, 5.345], [4.24, 9.102, 10.563], [3.755, 4.588, 6.428], [7.33, 1.741, 14.054], [2.544, 9.824, 8.503], [3.454, 4.271, 7.992], [8.66, 0.173, 12.157], [7.463, 6.754, 8.514], [4.024, 2.387, 9.499], [4.914, 3.276, 11.838], [3.888, 0.28, 6.508], [4.923, 3.544, 5.929], [3.209, 8.621, 9.396], [9.679, 10.195, 7.785], [1.022, 9.368, 14.73], [2.388, 2.815, 23.614], [10.163, 2.806, 23.809], [3.793, 8.056, 24.104], [2.421, 1.058, 25.565], [7.672, 1.058, 25.566], [8.314, 2.677, 17.85], [1.163, 8.125, 21.266], [10.156, 6.303, 23.814], [7.666, 4.557, 25.58], [3.618, 6.19, 20.08], [6.226, 8.1, 21.026], [3.581, 1.16, 21.904], [0.297, 1.216, 13.678], [9.04, 4.553, 24.105], [2.417, 4.555, 25.575], [-0.018, 1.052, 25.624], [6.848, 4.022, 17.53], [2.38, 6.301, 23.617], [6.273, 4.668, 21.804], [7.63, 6.301, 23.619], [7.432, 6.382, 21.478], [7.639, 2.817, 23.619], [10.163, 9.801, 23.806], [8.591, 6.143, 19.853], [4.288, 1.16, 17.952], [1.13, 2.806, 25.197], [7.669, 8.054, 25.57], [3.548, 8.049, 21.946], [5.228, 8.061, 25.634], [4.788, 4.53, 20.424], [10.19, 1.045, 20.358], [0.809, 6.209, 19.712], [8.822, 4.537, 21.881], [3.793, 4.557, 24.104], [6.381, 2.809, 25.202], [4.909, 9.806, 23.813], [3.518, 2.929, 19.995], [8.821, 1.027, 21.945], [6.041, 2.989, 19.98], [8.606, 8.007, 22.04], [3.546, 4.522, 22.024], [8.976, 3.906, 13.912], [-0.022, 8.054, 25.629], [4.809, 1.314, 19.833], [5.232, 1.057, 25.627], [9.044, 8.052, 24.102], [5.226, 4.557, 25.633], [7.403, 9.673, 21.595], [3.798, 1.059, 24.101], [2.417, 8.054, 25.572], [6.376, 6.306, 25.205], [4.914, 2.81, 23.812], [7.378, 2.759, 21.49], [4.906, 6.309, 23.818], [2.398, 9.87, 21.475], [2.387, 9.804, 23.616], [2.156, 6.346, 21.502], [10.096, 4.582, 20.226], [-0.016, 8.556, 17.69], [1.129, 9.802, 25.197], [1.024, 10.062, 19.792], [7.639, 9.804, 23.617], [2.159, 2.806, 21.515], [-0.025, 4.553, 25.631], [9.05, 1.053, 24.099], [6.379, 9.806, 25.199], [1.072, 1.028, 21.819], [9.005, 10.485, 14.941], [1.125, 6.301, 25.201], [6.945, 1.082, 18.456], [4.546, 7.982, 19.729], [3.845, 4.512, 15.062], [0.044, 10.339, 16.442], [6.327, 0.873, 21.308], [0.957, 8.121, 19.161], [1.462, 1.345, 16.95], [4.018, 9.882, 20.132], [6.831, 3.637, 13.025], [8.714, 2.713, 19.954], [9.24, 4.489, 18.179], [3.275, 1.197, 11.688], [10.163, 9.608, 13.385], [7.554, 5.59, 18.206], [3.598, 6.294, 15.559], [3.46, 10.551, 15.463], [3.114, 2.472, 14.638], [1.046, 4.615, 21.692], [8.854, 8.393, 13.479], [9.709, 4.947, 12.063], [9.166, 2.085, 14.299], [0.685, 2.779, 19.999], [2.509, 0.716, 13.539], [9.43, 0.781, 18.213], [6.115, 5.933, 19.458], [3.196, 4.816, 13.218], [3.577, 3.621, 16.764], [0.852, 9.288, 11.928], [7.164, 9.902, 13.712], [3.186, 1.702, 16.507], [3.735, 8.418, 15.178], [9.279, 2.344, 16.165], [2.68, 8.128, 18.632], [8.456, 9.797, 19.893], [7.792, 9.361, 17.278], [7.343, 6.878, 16.874], [5.968, 8.718, 15.401], [5.46, 8.345, 17.998]]}, "notes_on_the_results": {"known_limit": "Where our DFT code holds a lanthanide's 4f shell in the core, it uses pslibrary's PAW files with an added f projector. That projector was set by agreement with VASP, so a repeat in VASP isn't wholly independent. "}, "run_times": ["melt and quench of 2 cells with the learned potential PET-MAD, 64 runs (180 atoms): 2,581 to 5,042 s each on 4 vCPUs (AMD EPYC, Intel Xeon).", "r²SCAN relaxation in our DFT code, 128 runs (180 atoms): 157 to 736 s each on 16 vCPUs (AMD EPYC, Intel Xeon).", "HSE06 single point in our DFT code, 4 runs (180 atoms): 952 to 1,019 s each on 16 vCPUs (AMD EPYC)."]}